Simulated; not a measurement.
{"formula": "Y4PtTeS2", "space_group": "P2/m", "property": "orbital make-up of the electronic states", "method": {"name": "r²SCAN, with Löwdin's projections of the states", "program": "our DFT code", "known_error": "In our tests on 61 crystals, our DFT code and VASP agreed within 0.05 eV on a centre and 1 point on a share nine times in ten, but another choice of orbitals often changes a share by 10 to 60% of itself, and typically moves a centre by 0.1 eV, or by 0.3 for an early metal's d and 0.7 for a metal's p."}, "notes": ["Our DFT code projects the states on free atoms' orbitals, made orthogonal by Löwdin's method, and our own script averages over energy, so counts and shares are approximate.", "A shell's centre is the mean energy of the middle 80% of its filled states, over all its element's atoms, and its marks are the means around their 10% and 90% points. Its count includes its share of the bonds, so a formally empty shell has one too.", "Energies are from the Fermi level, and states are counted down to −12 eV, or −17 for Y 4d, Te 5s, Te 5p and S 3p. A shell may have gaps between its marks, so its centre is a mean and needn't be a level. Weight in a distant band can pull a mark far out, and the centre too.", "Densities of states are of both spins, and are converged to about 5%, except beside narrow peaks and in dips. Those at the Fermi level are averaged over about 0.1 eV, so beside a steep edge they take in its tail.", "The rest of the states lies in shells that aren't named, such as most elements' outer s, or in no orbital, as between the atoms. Most metals' empty p shells aren't projected on, so their neighbours' counts and shares take in part of that weight.", "The d shell of Y is wide enough to take in part of the neighbours' states, so its weight in the filled states and at the Fermi level can be too high.", "These states are calculated without spin–orbit coupling, which would split Pt 5d and Te 5p."], "values": {"filled_shells": {"Y 4d": {"electrons_per_atom": 2.1, "centre_eV": -3.18, "lower_mark_eV": null, "upper_mark_eV": -0.3}, "Pt 5d": {"electrons_per_atom": 9.0, "centre_eV": -3.47, "lower_mark_eV": -4.2, "upper_mark_eV": -2.9}, "Te 5s": {"electrons_per_atom": 1.6, "centre_eV": -12.61, "lower_mark_eV": -12.8, "upper_mark_eV": -12.1}, "Te 5p": {"electrons_per_atom": 4.5, "centre_eV": -4.17, "lower_mark_eV": -5.6, "upper_mark_eV": -2.8}, "S 3p": {"electrons_per_atom": 4.7, "centre_eV": -5.04, "lower_mark_eV": -6.0, "upper_mark_eV": -3.7}}, "states_at_the_fermi_level_per_eV_per_atom": 0.61, "mean_states_per_eV_per_atom_in_ranges_from_the_fermi_level": {"−1.5 to 0 eV": 0.33, "−0.3 to 0 eV": 0.53, "0 to 0.3 eV": 0.55, "0 to 1.5 eV": 0.52}, "shares_at_the_fermi_level_percent": {"Y 4d": 76, "S 3p": 3, "Pt 5d": 3, "Te 5p": 2, "the rest": 15}, "states_at_the_fermi_level_per_eV_per_atom_of_its_element": {"Y 4d": 0.93, "Pt 5d": 0.14, "Te 5s": 0.007, "Te 5p": 0.11, "S 3p": 0.084}}, "structure": {"cell": {"a": 7.127, "b": 4.001, "c": 7.156, "beta": 108.73}, "sites": [["Y", "2m", 0.2243, 0, 0.7267], ["Y", "2n", 0.231, 0.5, 0.251], ["Pt", "1a", 0, 0, 0], ["Te", "1e", 0.5, 0.5, 0], ["S", "1f", 0, 0.5, 0.5], ["S", "1g", 0.5, 0, 0.5]], "relaxed_in": "r²SCAN", "starting_structure": "a calculated one from the Alexandria database"}, "ground_state": {"method": "r²SCAN", "program": "our DFT code", "energy_above_hull_meV_per_atom": 83, "magnetic_order": "none"}, "notes_on_the_results": {"notes": ["Part of Y 4d lies far down, among the s bands, which pull its lower mark down to −8.6 eV, so that isn't given as a value.", "Within 1.5 eV of the Fermi level the density of states, per eV and atom and averaged over about 0.1 eV, is highest (0.72) at +1.05 eV. Unaveraged, it is under 0.002, as in a gap or a very light band, from about −2.43 to −1.13 eV."]}, "run_times": {"this_property": ["Our DFT code, r²SCAN single point with density of states (8 atoms, 324 k-points, 1,600-point k-mesh for the density of states): 42 s on 16 vCPUs (Intel Xeon)."]}}